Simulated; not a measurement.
{"material": "monolayer antimonene on Sc(10-10)", "family": "contacts to monolayer semiconductors", "design": {"channel": "antimonene", "contact": "Sc", "face": "(10-10)"}, "system": "monolayer antimonene on Sc(10-10)", "channel": "antimonene", "contact": "Sc", "contact_structure": "hcp", "contact_face": "(10-10)", "method": "One unstrained sheet on a slab of the contact, relaxed in r²SCAN+rVV10 by our DFT code, with 0.1 eV of Gaussian smearing, from a structure that the learned potential PET-MAD had chosen and relaxed. The free sheet's HSE06 band edges, with spin–orbit shifts from r²SCAN in VASP, are placed by the electrostatic potential at the sheet's innermost atoms. The values are the cells' weighted mean.", "check_against_measurements": {"summary": "Against published spectra of 18 monolayers on clean conductors (such as those of Bruix et al.), hole barriers were 0.20 eV off (root mean square, and 0.64 at worst), and the change from one channel to another 0.13 eV off, while three monolayer transistors' electron barriers (Xing et al. and Liu et al.) were 0.16 to 0.63 eV under the calculated ones. The change from one contact to another is much less sure: in those spectra it was 0.23 eV off, no better than predicting no change (0.20), and in devices, mostly of thicker flakes that were calculated as one sheet, it was 0.34 eV off against 0.42, a gain that rests on one laboratory's series, with only 5 of 14 large calculated changes measured at half their size or more. One more measured contact gave no result, as its relaxation didn't settle. A later comparison, with one spectrum each of MoSSe, WSSe, PtTe₂, phosphorene, arsenene and PbI₂ (such as that of Sakano et al.), was worse: their hole barriers were 0.38 eV off (0.73 for phosphorene), and a change of channel 0.41 eV, against 0.73 for predicting none. Beyond those, only the dichalcogenides of Mo and W, PtSe₂, InSe and GaSe were compared. The other properties, the metallic compounds and most of the other contacts weren't.", "properties": {"electron barrier": {"bar": "missed, with an error of 0.23 eV in a change of contact in spectra, against 0.20 for predicting no change, though it met the bar in devices and, over all the spectra, for a change of channel", "least_change_taken_as_resolved": "0.45 eV"}, "hole barrier": {"bar": "missed, with an error of 0.23 eV in a change of contact in spectra, against 0.20 for predicting no change, though it met the bar in devices and, over all the spectra, for a change of channel", "least_change_taken_as_resolved": "0.45 eV"}}, "failed": {"a barrier's change between two contacts, against spectra": "an error in a change of 0.23 eV, against a bar of 0.40 and 0.20 for predicting no change, though it beat that against devices"}}, "limits": "This is an ideal, clean and static contact to an undoped sheet, unlike a metal that is evaporated straight onto one. The free sheet's edges are moved rigidly, which leaves out the contact's screening of the gap and the mixing of their states. Barriers read from transistors can be far lower. Only pure Fe, Co and Ni have spin, and no charge density wave is looked for, though a contact's free top layer can relax into one. The sheet can shift one thin slab's work function by up to about 0.3 eV.", "caution": "Some of these results are doubtful; see the notes after them.", "definitions": "The electron barrier is the sheet's conduction edge less the Fermi level, and the hole barrier the Fermi level less its valence edge. The spacing is between the two facing planes of atoms. The work of separation parts the two without letting either relax.", "free_sheet": {"structure": "buckled honeycomb", "lattice_A": [4.071, 4.071], "ionisation_energy_eV": 4.9, "electron_affinity_eV": 3.431}, "values": {"electron_barrier_eV": 1.351, "hole_barrier_eV": 0.118, "work_function_of_slab_underside_eV": 3.661, "vacuum_level_change_on_adding_sheet_eV": 0.982, "rigid_work_of_separation_J_per_m2": 5.776, "spacing_between_outer_planes_A": 0.689}, "cells": [{"contact_thickness": "6 planes", "contact_strains": [0.0308, -0.0266], "area_A2": 172.2, "weight": 0.5, "values": {"electron_barrier_eV": 1.362, "hole_barrier_eV": 0.107, "work_function_of_slab_underside_eV": 3.651, "vacuum_level_change_on_adding_sheet_eV": 1.033, "rigid_work_of_separation_J_per_m2": 5.975, "spacing_between_outer_planes_A": 0.558}, "largest_force_eV_per_A": 0.036, "structure_from_learned_potential": {"cell_A": [[-12.212, 0.0, 0.0], [4.071, -14.101, 0.0], [0.0, 0.0, 25.694]], "symbols": ["Sb", "Sb", "Sb", "Sb", "Sb", "Sb", "Sb", "Sb", "Sb", "Sb", "Sb", "Sb", "Sb", "Sb", "Sb", "Sb", "Sb", "Sb", "Sb", "Sb", "Sb", "Sb", "Sb", "Sb", "Sc", "Sc", "Sc", "Sc", "Sc", "Sc", "Sc", "Sc", "Sc", "Sc", "Sc", "Sc", "Sc", "Sc", "Sc", "Sc", "Sc", "Sc", "Sc", "Sc", "Sc", "Sc", "Sc", "Sc", "Sc", "Sc", "Sc", "Sc", "Sc", "Sc", "Sc", "Sc", "Sc", "Sc", "Sc", "Sc", "Sc", "Sc", "Sc", "Sc", "Sc", "Sc", "Sc", "Sc", "Sc", "Sc", "Sc", "Sc", "Sc", "Sc", "Sc", "Sc", "Sc", "Sc", "Sc", "Sc", "Sc", "Sc", "Sc", "Sc"], "positions_A": [[-10.352, -23.564, 14.931], [-7.493, -22.326, 17.332], [-11.631, -19.942, 17.524], [-8.907, -19.02, 17.761], [-12.182, -17.693, 15.114], [-12.566, -14.34, 18.694], [-2.338, -25.57, 13.454], [-4.948, -21.733, 16.119], [-8.119, -19.344, 15.085], [-5.154, -18.95, 17.064], [-9.311, -16.228, 16.883], [-6.567, -15.737, 17.479], [-10.16, -13.518, 15.007], [-10.763, -10.671, 16.169], [-1.203, -23.85, 17.212], [1.398, -22.656, 17.616], [-2.188, -20.782, 15.26], [-2.724, -18.193, 18.352], [-5.167, -16.096, 14.905], [-2.805, -15.374, 17.624], [-6.888, -12.902, 17.399], [-4.213, -12.265, 18.422], [-2.061, -14.031, 13.441], [-1.161, -12.107, 17.047], [0.698, -0.178, 14.815], [-0.353, -14.877, 15.88], [-1.587, -2.712, 13.915], [-6.875, -3.574, 15.53], [-2.839, -6.255, 14.686], [0.799, -8.3, 14.262], [-9.303, -5.393, 14.061], [-4.96, -8.902, 14.062], [-0.45, -11.634, 14.127], [-4.422, -12.279, 15.596], [-5.024, -14.035, 12.694], [0.999, -14.06, 12.478], [-10.817, -2.75, 12.615], [-4.772, -2.623, 12.586], [-0.192, -5.655, 12.454], [-8.056, -8.324, 13.132], [-6.109, -5.637, 12.667], [-1.944, -8.469, 12.386], [2.639, -11.235, 13.122], [-3.493, -11.359, 12.624], [-7.327, -12.691, 10.878], [-1.221, -12.691, 10.878], [-0.814, -1.41, 10.878], [-6.92, -1.41, 10.878], [-2.442, -4.23, 10.878], [-10.177, -7.05, 10.878], [-8.548, -4.23, 10.878], [-4.071, -7.05, 10.878], [0.407, -9.871, 10.878], [-5.699, -9.871, 10.878], [-4.274, -12.691, 9.769], [1.832, -12.691, 9.769], [-9.973, -1.41, 9.769], [-3.867, -1.41, 9.769], [0.611, -4.23, 9.769], [-7.124, -7.05, 9.769], [-5.495, -4.23, 9.769], [-1.018, -7.05, 9.769], [-8.752, -9.871, 9.769], [-2.646, -9.871, 9.769], [-6.513, -11.281, 8.108], [-0.407, -11.281, 8.108], [-8.141, -14.101, 8.108], [-2.035, -14.101, 8.108], [-1.628, -2.82, 8.108], [-9.362, -5.64, 8.108], [-7.734, -2.82, 8.108], [-3.256, -5.64, 8.108], [1.221, -8.461, 8.108], [-4.885, -8.461, 8.108], [-3.46, -11.281, 7.0], [2.646, -11.281, 7.0], [-5.088, -14.101, 7.0], [1.018, -14.101, 7.0], [-10.787, -2.82, 7.0], [-6.31, -5.64, 7.0], [-4.681, -2.82, 7.0], [-0.204, -5.64, 7.0], [-7.938, -8.461, 7.0], [-1.832, -8.461, 7.0]]}, "structure_after_dft": {"cell_A": [[-12.212, 0.0, 0.0], [4.071, -14.101, 0.0], [0.0, 0.0, 25.694]], "symbols": ["Sb", "Sb", "Sb", "Sb", "Sb", "Sb", "Sb", "Sb", "Sb", "Sb", "Sb", "Sb", "Sb", "Sb", "Sb", "Sb", "Sb", "Sb", "Sb", "Sb", "Sb", "Sb", "Sb", "Sb", "Sc", "Sc", "Sc", "Sc", "Sc", "Sc", "Sc", "Sc", "Sc", "Sc", "Sc", "Sc", "Sc", "Sc", "Sc", "Sc", "Sc", "Sc", "Sc", "Sc", "Sc", "Sc", "Sc", "Sc", "Sc", "Sc", "Sc", "Sc", "Sc", "Sc", "Sc", "Sc", "Sc", "Sc", "Sc", "Sc", "Sc", "Sc", "Sc", "Sc", "Sc", "Sc", "Sc", "Sc", "Sc", "Sc", "Sc", "Sc", "Sc", "Sc", "Sc", "Sc", "Sc", "Sc", "Sc", "Sc", "Sc", "Sc", "Sc", "Sc"], "positions_A": [[-10.45, -23.912, 14.967], [-7.802, -22.163, 17.348], [-11.364, -19.68, 17.677], [-8.718, -18.677, 17.851], [-11.483, -19.802, 13.476], [-12.434, -14.541, 18.666], [-2.434, -25.308, 13.52], [-4.844, -21.788, 16.192], [-7.758, -18.968, 15.118], [-4.967, -18.926, 17.027], [-9.47, -16.034, 16.733], [-6.715, -15.422, 17.467], [-10.171, -13.355, 14.964], [-10.65, -10.595, 16.279], [-0.239, -23.602, 17.023], [1.753, -22.25, 18.607], [-2.41, -20.643, 15.203], [-2.258, -18.337, 17.954], [-5.308, -16.097, 14.851], [-2.675, -15.524, 17.7], [-6.607, -12.634, 17.026], [-4.026, -12.082, 18.249], [-2.047, -14.146, 13.465], [-1.037, -12.261, 17.148], [0.678, 0.008, 14.626], [-0.224, -14.991, 15.792], [-1.834, -2.976, 14.033], [-6.887, -3.433, 15.239], [-1.72, -6.893, 15.626], [0.858, -8.339, 14.313], [-9.191, -5.43, 14.084], [-4.852, -8.626, 14.024], [-0.385, -11.797, 14.27], [-3.84, -13.659, 15.77], [-5.014, -14.104, 12.616], [0.865, -14.373, 12.597], [-11.021, -2.892, 12.681], [-4.76, -2.952, 12.694], [-0.345, -5.782, 12.633], [-8.065, -8.315, 13.112], [-6.254, -5.698, 12.541], [-1.924, -8.43, 12.557], [2.632, -11.263, 12.986], [-3.522, -11.407, 12.75], [-7.327, -12.691, 10.889], [-1.221, -12.691, 10.889], [-0.814, -1.41, 10.889], [-6.92, -1.41, 10.889], [-2.442, -4.23, 10.889], [-10.177, -7.05, 10.889], [-8.548, -4.23, 10.889], [-4.071, -7.05, 10.889], [0.407, -9.871, 10.889], [-5.699, -9.871, 10.889], [-4.274, -12.691, 9.763], [1.832, -12.691, 9.763], [-9.973, -1.41, 9.763], [-3.867, -1.41, 9.763], [0.611, -4.23, 9.763], [-7.124, -7.05, 9.763], [-5.495, -4.23, 9.763], [-1.018, -7.05, 9.763], [-8.752, -9.871, 9.763], [-2.646, -9.871, 9.763], [-6.513, -11.281, 8.1], [-0.407, -11.281, 8.1], [-8.141, -14.101, 8.1], [-2.035, -14.101, 8.1], [-1.628, -2.82, 8.1], [-9.362, -5.64, 8.1], [-7.734, -2.82, 8.1], [-3.256, -5.64, 8.1], [1.221, -8.461, 8.1], [-4.885, -8.461, 8.1], [-3.46, -11.281, 7.031], [2.646, -11.281, 7.031], [-5.088, -14.101, 7.031], [1.018, -14.101, 7.031], [-10.787, -2.82, 7.031], [-6.31, -5.64, 7.031], [-4.681, -2.82, 7.031], [-0.204, -5.64, 7.031], [-7.938, -8.461, 7.031], [-1.832, -8.461, 7.031]]}}, {"contact_thickness": "8 planes", "contact_strains": [0.0308, -0.0266], "area_A2": 172.2, "weight": 0.5, "values": {"electron_barrier_eV": 1.34, "hole_barrier_eV": 0.129, "work_function_of_slab_underside_eV": 3.671, "vacuum_level_change_on_adding_sheet_eV": 0.931, "rigid_work_of_separation_J_per_m2": 5.576, "spacing_between_outer_planes_A": 0.821}, "largest_force_eV_per_A": 0.099, "structure_from_learned_potential": {"cell_A": [[-12.212, 0.0, 0.0], [4.071, -14.101, 0.0], [0.0, 0.0, 28.527]], "symbols": ["Sb", "Sb", "Sb", "Sb", "Sb", "Sb", "Sb", "Sb", "Sb", "Sb", "Sb", "Sb", "Sb", "Sb", "Sb", "Sb", "Sb", "Sb", "Sb", "Sb", "Sb", "Sb", "Sb", "Sb", "Sc", "Sc", "Sc", "Sc", "Sc", "Sc", "Sc", "Sc", "Sc", "Sc", "Sc", "Sc", "Sc", "Sc", "Sc", "Sc", "Sc", "Sc", "Sc", "Sc", "Sc", "Sc", "Sc", "Sc", "Sc", "Sc", "Sc", "Sc", "Sc", "Sc", "Sc", "Sc", "Sc", "Sc", "Sc", "Sc", "Sc", "Sc", "Sc", "Sc", "Sc", "Sc", "Sc", "Sc", "Sc", "Sc", "Sc", "Sc", "Sc", "Sc", "Sc", "Sc", "Sc", "Sc", "Sc", "Sc", "Sc", "Sc", "Sc", "Sc", "Sc", "Sc", "Sc", "Sc", "Sc", "Sc", "Sc", "Sc", "Sc", "Sc", "Sc", "Sc", "Sc", "Sc", "Sc", "Sc", "Sc", "Sc", "Sc", "Sc"], "positions_A": [[-10.305, -23.389, 17.841], [-7.426, -22.234, 20.226], [-11.603, -19.898, 20.273], [-8.902, -18.965, 20.654], [-12.138, -17.491, 18.098], [-12.587, -14.272, 21.527], [-2.708, -25.092, 16.208], [-4.897, -21.692, 18.978], [-8.191, -19.381, 17.98], [-5.141, -18.918, 19.953], [-9.283, -16.2, 19.73], [-6.52, -15.75, 20.31], [-10.203, -13.458, 17.848], [-10.751, -10.644, 19.106], [-1.136, -23.766, 19.927], [1.456, -22.62, 20.527], [-2.177, -20.637, 18.094], [-2.729, -18.134, 21.248], [-5.189, -16.142, 17.73], [-2.857, -15.314, 20.505], [-6.927, -12.934, 20.123], [-4.218, -12.238, 20.968], [-2.08, -14.036, 16.283], [-1.109, -11.998, 19.939], [0.585, -0.339, 17.618], [-0.482, -14.722, 18.709], [-1.588, -2.735, 16.717], [-6.854, -3.532, 18.413], [-2.955, -6.018, 17.286], [0.827, -8.28, 17.167], [-9.366, -5.297, 16.971], [-4.929, -8.732, 16.851], [-0.498, -11.564, 17.019], [-4.835, -12.079, 18.18], [-4.983, -14.132, 15.516], [0.886, -14.114, 15.401], [-10.846, -2.774, 15.44], [-4.787, -2.681, 15.469], [-0.187, -5.63, 15.335], [-8.104, -8.181, 15.955], [-6.146, -5.579, 15.479], [-1.899, -8.439, 15.277], [2.48, -11.22, 15.838], [-3.452, -11.33, 15.425], [-7.327, -12.691, 13.746], [-1.221, -12.691, 13.746], [-0.814, -1.41, 13.746], [-6.92, -1.41, 13.746], [-2.442, -4.23, 13.746], [-10.177, -7.05, 13.746], [-8.548, -4.23, 13.746], [-4.071, -7.05, 13.746], [0.407, -9.871, 13.746], [-5.699, -9.871, 13.746], [-4.274, -12.691, 12.686], [1.832, -12.691, 12.686], [-9.973, -1.41, 12.686], [-3.867, -1.41, 12.686], [0.611, -4.23, 12.686], [-7.124, -7.05, 12.686], [-5.495, -4.23, 12.686], [-1.018, -7.05, 12.686], [-8.752, -9.871, 12.686], [-2.646, -9.871, 12.686], [-6.513, -11.281, 10.837], [-0.407, -11.281, 10.837], [-8.141, -14.101, 10.837], [-2.035, -14.101, 10.837], [-1.628, -2.82, 10.837], [-9.362, -5.64, 10.837], [-7.734, -2.82, 10.837], [-3.256, -5.64, 10.837], [1.221, -8.461, 10.837], [-4.885, -8.461, 10.837], [-3.46, -11.281, 9.773], [2.646, -11.281, 9.773], [-5.088, -14.101, 9.773], [1.018, -14.101, 9.773], [-10.787, -2.82, 9.773], [-6.31, -5.64, 9.773], [-4.681, -2.82, 9.773], [-0.204, -5.64, 9.773], [-7.938, -8.461, 9.773], [-1.832, -8.461, 9.773], [-5.699, -9.871, 8.082], [0.407, -9.871, 8.082], [-7.327, -12.691, 8.082], [-1.221, -12.691, 8.082], [-0.814, -1.41, 8.082], [-8.548, -4.23, 8.082], [-6.92, -1.41, 8.082], [-2.442, -4.23, 8.082], [-10.177, -7.05, 8.082], [-4.071, -7.05, 8.082], [-2.646, -9.871, 7.0], [-8.752, -9.871, 7.0], [-4.274, -12.691, 7.0], [1.832, -12.691, 7.0], [-9.973, -1.41, 7.0], [-5.495, -4.23, 7.0], [-3.867, -1.41, 7.0], [0.611, -4.23, 7.0], [-7.124, -7.05, 7.0], [-1.018, -7.05, 7.0]]}, "structure_after_dft": {"cell_A": [[-12.212, 0.0, 0.0], [4.071, -14.101, 0.0], [0.0, 0.0, 28.527]], "symbols": ["Sb", "Sb", "Sb", "Sb", "Sb", "Sb", "Sb", "Sb", "Sb", "Sb", "Sb", "Sb", "Sb", "Sb", "Sb", "Sb", "Sb", "Sb", "Sb", "Sb", "Sb", "Sb", "Sb", "Sb", "Sc", "Sc", "Sc", "Sc", "Sc", "Sc", "Sc", "Sc", "Sc", "Sc", "Sc", "Sc", "Sc", "Sc", "Sc", "Sc", "Sc", "Sc", "Sc", "Sc", "Sc", "Sc", "Sc", "Sc", "Sc", "Sc", "Sc", "Sc", "Sc", "Sc", "Sc", "Sc", "Sc", "Sc", "Sc", "Sc", "Sc", "Sc", "Sc", "Sc", "Sc", "Sc", "Sc", "Sc", "Sc", "Sc", "Sc", "Sc", "Sc", "Sc", "Sc", "Sc", "Sc", "Sc", "Sc", "Sc", "Sc", "Sc", "Sc", "Sc", "Sc", "Sc", "Sc", "Sc", "Sc", "Sc", "Sc", "Sc", "Sc", "Sc", "Sc", "Sc", "Sc", "Sc", "Sc", "Sc", "Sc", "Sc", "Sc", "Sc"], "positions_A": [[-10.465, -23.674, 17.788], [-8.015, -22.236, 19.92], [-11.429, -19.939, 20.073], [-8.939, -18.626, 20.619], [-12.246, -17.549, 18.146], [-12.775, -14.368, 21.713], [-2.373, -25.412, 16.351], [-5.071, -21.491, 19.372], [-8.288, -19.428, 18.012], [-5.252, -18.663, 19.937], [-9.498, -15.947, 19.598], [-6.755, -15.313, 20.32], [-10.221, -13.174, 17.992], [-10.003, -10.24, 18.471], [-0.238, -23.488, 19.873], [1.784, -22.254, 21.48], [-2.567, -20.69, 18.037], [-2.565, -18.418, 20.854], [-5.42, -16.081, 17.695], [-2.844, -15.576, 20.624], [-6.707, -12.569, 19.7], [-4.201, -11.974, 21.07], [-1.984, -14.098, 16.372], [-1.392, -12.219, 20.065], [0.507, -0.059, 17.293], [-0.315, -14.804, 18.864], [-1.587, -2.855, 16.76], [-7.012, -3.403, 18.127], [-3.062, -5.89, 16.924], [0.586, -8.169, 17.099], [-9.444, -5.371, 16.998], [-4.981, -8.679, 16.825], [-0.404, -11.649, 17.294], [-3.916, -13.735, 18.635], [-4.954, -14.066, 15.474], [1.035, -14.147, 15.464], [-10.879, -2.758, 15.369], [-4.669, -2.816, 15.455], [-0.23, -5.616, 15.315], [-8.325, -8.337, 16.171], [-6.256, -5.748, 15.432], [-2.055, -8.536, 15.252], [2.66, -11.301, 15.665], [-3.475, -11.407, 15.646], [-7.327, -12.691, 13.774], [-1.221, -12.691, 13.774], [-0.814, -1.41, 13.774], [-6.92, -1.41, 13.774], [-2.442, -4.23, 13.774], [-10.177, -7.05, 13.774], [-8.548, -4.23, 13.774], [-4.071, -7.05, 13.774], [0.407, -9.871, 13.774], [-5.699, -9.871, 13.774], [-4.274, -12.691, 12.663], [1.832, -12.691, 12.663], [-9.973, -1.41, 12.663], [-3.867, -1.41, 12.663], [0.611, -4.23, 12.663], [-7.124, -7.05, 12.663], [-5.495, -4.23, 12.663], [-1.018, -7.05, 12.663], [-8.752, -9.871, 12.663], [-2.646, -9.871, 12.663], [-6.513, -11.281, 10.846], [-0.407, -11.281, 10.846], [-8.141, -14.101, 10.846], [-2.035, -14.101, 10.846], [-1.628, -2.82, 10.846], [-9.362, -5.64, 10.846], [-7.734, -2.82, 10.846], [-3.256, -5.64, 10.846], [1.221, -8.461, 10.846], [-4.885, -8.461, 10.846], [-3.46, -11.281, 9.748], [2.646, -11.281, 9.748], [-5.088, -14.101, 9.748], [1.018, -14.101, 9.748], [-10.787, -2.82, 9.748], [-6.31, -5.64, 9.748], [-4.681, -2.82, 9.748], [-0.204, -5.64, 9.748], [-7.938, -8.461, 9.748], [-1.832, -8.461, 9.748], [-5.699, -9.871, 8.056], [0.407, -9.871, 8.056], [-7.327, -12.691, 8.056], [-1.221, -12.691, 8.056], [-0.814, -1.41, 8.056], [-8.548, -4.23, 8.056], [-6.92, -1.41, 8.056], [-2.442, -4.23, 8.056], [-10.177, -7.05, 8.056], [-4.071, -7.05, 8.056], [-2.646, -9.871, 7.018], [-8.752, -9.871, 7.018], [-4.274, -12.691, 7.018], [1.832, -12.691, 7.018], [-9.973, -1.41, 7.018], [-5.495, -4.23, 7.018], [-3.867, -1.41, 7.018], [0.611, -4.23, 7.018], [-7.124, -7.05, 7.018], [-1.018, -7.05, 7.018]]}}], "notes_on_the_results": {"notes": ["in the first cell, the contact's top atoms have rearranged, by up to 2.85 Å over the learned potential's relaxation and DFT's, while the slab's underside was held flat, so the barriers and the step in the vacuum level include any change that this makes in the contact", "in the first cell, the learned potential slid the contact's top layer out of its crystal's stacking, and DFT left it 0.9 Å out without trying the crystal's own, so the barriers and the step in the vacuum level include any change that this makes in the contact", "in the first cell, the atoms of the sheet's lowest plane lie from −1.31 to 2.90 Å over the contact's top plane, and the barriers are means over places that differ by up to 0.65 eV", "in the second cell, the contact's top atoms have rearranged, by up to 3.15 Å over the learned potential's relaxation and DFT's, while the slab's underside was held flat, so the barriers and the step in the vacuum level include any change that this makes in the contact", "in the second cell, the contact's top layer has slid 0.6 Å out of its crystal's stacking, so the barriers and the step in the vacuum level include any change that this makes in the contact", "in the second cell, the atoms of the sheet's lowest plane lie from −1.13 to 2.59 Å over the contact's top plane, and the barriers are means over places that differ by up to 0.72 eV", "a bond in the sheet has changed by over 10%, so the barriers only say where the free sheet's edges would lie"]}, "run_times": ["starting structure from the learned potential PET-MAD, 2 runs (84 to 104 atoms): 92 to 110 s each on 16 vCPUs (AMD EPYC).", "r²SCAN+rVV10 relaxation in our DFT code, 3 runs (84 atoms): 1,058 to 5,646 s each on 16 vCPUs (AMD EPYC).", "r²SCAN+rVV10 single point in our DFT code, 2 runs (84 to 104 atoms): 96 to 299 s each on 60 vCPUs (AMD EPYC).", "r²SCAN+rVV10 single points on the whole and its two parts in our DFT code (84 atoms): 671 s on 16 vCPUs (Intel Xeon).", "r²SCAN+rVV10 relaxation in our DFT code, 2 runs (104 atoms): 2,199 to 2,604 s each on 60 vCPUs (AMD EPYC).", "r²SCAN+rVV10 single points on the whole and its two parts in our DFT code (104 atoms): 268 s on 60 vCPUs (AMD EPYC)."]}